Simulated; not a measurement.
{"formula": "LiMnPO4", "space_group": "Pnma", "property": "relaxed structure and ground state", "method": {"name": "r²SCAN0", "program": "dft", "in_general": "The crystal is relaxed with density functional theory in a plane-wave PAW code, using r²SCAN0, a hybrid of r²SCAN with a quarter of exact exchange, with spin. DFT starts from a learned potential's guess (PET-MAD or PET-OMat) where that lies near the starting structure, and from the starting structure too where the guess goes far. A few collinear magnetic orders are tried wherever a moment survives, and the relaxation keeps the starting symmetry unless such an order lowers it. All this is at 0 K, for perfectly ordered crystals, without zero-point energy, spin–orbit coupling, a Hubbard U or long-range dispersion forces. Here r²SCAN relaxes each crystal first and searches its magnetic orders. r²SCAN0 then relaxes it again on a coarser k-mesh, and its energy is corrected to the usual mesh by the change that r²SCAN shows between the two. In HSE06, where we tested it, that leaves an error of about 2 meV per atom in an insulator, and up to 20 in a metal. Where both functionals give a crystal no moments and a gap of over 0.15 eV, and r²SCAN shows that the coarser mesh displaces its structure, that is corrected in the same way."}, "structure": {"cell": {"a": 10.379, "b": 6.066, "c": 4.699}, "sites": [["Li", "4a", 0, 0, 0], ["Mn", "4c", 0.2195, 0.25, 0.4708], ["P", "4c", 0.409, 0.25, 0.9087], ["O", "4c", 0.0456, 0.25, 0.7135], ["O", "4c", 0.4052, 0.25, 0.2307], ["O", "8d", 0.1604, 0.5491, 0.2772]], "relaxed_in": "r²SCAN0", "starting_structure": "a measured one from the Crystallography Open Database", "before_relaxation": {"space_group": "Pnma", "cell": {"a": 10.46, "b": 6.1, "c": 4.744}, "sites": [["Li", "4a", 0, 0, 0], ["Mn", "4c", 0.2183, 0.25, 0.4719], ["P", "4c", 0.4077, 0.25, 0.9081], ["O", "4c", 0.0439, 0.25, 0.7073], ["O", "4c", 0.4032, 0.25, 0.2336], ["O", "8d", 0.1609, 0.5492, 0.2781]]}}, "values": {"volume_Å3_per_atom": 10.57, "density_g_per_cm3": 3.52, "formation_energy_eV_per_atom": -2.573, "band_gap_eV": 6.67, "least_direct_gap_eV": 6.85, "magnetic_order": "antiferromagnetic", "net_spin_moment_μB_per_formula_unit": 0.0, "largest_atomic_spin_moment_μB": 4.28}, "measured": ["Measured at an unlisted temperature: a = 10.460 Å, b = 6.100 Å and c = 4.744 Å (Geller and Durand, Acta Crystallographica, 1960; COD 9011037). The relaxed volume is 2.3% smaller. In the measured cell, the relaxed fractional coordinates put every atom within 0.04 Å of its measured place."], "notes_on_the_results": {"notes": ["Relaxed LiMnPO₄: space group Pnma, 28 atoms in the primitive cell, 10.57 Å³ per atom, 3.52 g/cm³", "Neighbours: Li has 6 O (2 at 2.08, 2 at 2.13 and 2 at 2.21 Å) [LiO₆ octahedron, angles 71 to 109°]. Mn has 6 O at 2.12 to 2.26 Å [MnO₆ octahedron, angles 65 to 118°]. P has 4 O (1 at 1.51, 1 at 1.53 and 2 at 1.54 Å). O1 has 1 P at 1.53 Å, 2 Li at 2.08 Å and 1 Mn at 2.13 Å. O2 has 1 P at 1.51 Å, 2 Li at 2.21 Å and 1 Mn at 2.23 Å. O3 has 1 P at 1.54 Å, 2 Mn at 2.12 and 2.26 Å and 1 Li at 2.13 Å. The shortest Li–Li distance is 3.03 Å, Li–Mn 3.29 Å and Mn–Mn 3.89 Å.", "Formation energy: −2.573 eV per atom, from bcc Li (space group Im-3m), antiferromagnetic δ-Mn (space group Im-3m, not its usual form), black P (space group Cmce; measured enthalpies usually start from red P or else from white P, which lies higher) and O₂ molecules.", "Magnetism: antiferromagnetic, with no net moment. Spins are opposed in all of the Mn–Mn pairs at 3.89 Å and in none at 4.70 Å. The spins form alternating (010) layers, 3.0 Å apart. The moments within atomic spheres, whose radii are about 0.4 of each atom's shortest bond and so grow with it, are Mn ±4.28 μB. r²SCAN searched the magnetic orders from 13 collinear starts, and its best with opposed spins was then relaxed in r²SCAN0, as were parallel spins. In r²SCAN0 it lies 10.8 meV per Mn below them. In r²SCAN itself, the best order with opposed spins lies 21 meV per Mn below parallel spins.", "r²SCAN had relaxed the crystal to 10.70 Å³ per atom.", "Band gap (r²SCAN0): 6.67 eV, indirect, from the zone-boundary point k = (0, 0.5, 0) to Γ. The least direct gap is 6.85 eV, at Γ. On this structure r²SCAN's gap is 3.60 eV, and its least direct gap is 3.76 eV. Here k is in the reciprocal axes of the conventional cell."]}, "run_times": {"this_calculation": ["The learned potential PET-OMat, first guess at the structure, which DFT may not use (28 atoms): 9 s on 4 vCPUs (AMD EPYC).", "r²SCAN single point, 12 runs (28 atoms, spin-polarised): from 12 s (18 k-points) to 19 s (24 k-points, light settings) on 4 vCPUs (AMD EPYC), summing to 3.1 min.", "r²SCAN single point, 12 runs (spin-polarised): from 6 s (56 atoms, 12 k-points, light settings) to 30 s (28 atoms, 126 k-points) on 16 vCPUs, summing to 2.9 min.", "r²SCAN relaxation (28 atoms, 36 k-points, spin-polarised, 6 steps): 23 s on 16 vCPUs (Intel Xeon).", "r²SCAN0 single point, 3 runs (28 atoms, spin-polarised): from 38 s (16 k-points) to 1.7 min (18 k-points) on 16 vCPUs, summing to 3.2 min.", "PBEsol+U single point, 2 runs (28 atoms, 8 k-points, spin-polarised): 9 to 11 s each on 4 vCPUs (AMD EPYC).", "r²SCAN0 single point, 2 runs (28 atoms, 18 k-points, spin-polarised): 3.0 to 4.6 min each on 16 vCPUs.", "r²SCAN0 relaxation, 2 runs (28 atoms, 18 k-points, spin-polarised, 6 steps): 75 to 90 s each on 16 vCPUs (AMD EPYC).", "r²SCAN single point with band energies, 3 runs (28 atoms, 126 k-points, spin-polarised): from 28 s (bands at 7 k-points) to 62 s (bands at 15 k-points) on 16 vCPUs (Intel Xeon), summing to 2.3 min.", "Together these used 5.3 vCPU-hours."]}}